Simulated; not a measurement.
{"film": "Rh", "face": "Rh(100)", "precursor": "Rh(acac)(cod)", "co_reactants": ["Si2H6"], "abbreviations": {"Hacac": "acetylacetone (enol), C5H8O2", "acac": "acetylacetonate, C5H7O2", "cod": "1,5-cyclooctadiene, C8H12"}, "about": "A calculated cycle of thermal atomic layer deposition (ALD), in growth on one face of the film itself, so it says nothing of nucleation on another material. Its values are calculated, and use a measurement only where they say so. The precursor and the process may never have been tried, and volatility wasn't calculated. * marks an adsorbed species, (g) a gas and (s) a solid. Formulas show which atoms are joined, and no multiple bonds.", "caveat": "In rev-vdW-DF2's tests of this slab with Cl, CO and an adatom, a finer k-mesh than the energies' moved an energy of adsorption by up to 0.01 eV (0.6%), a wider cell (where the site was the same) by 0.007 eV (0.4%), and more held layers by 0.02 eV (1.1%), where the percentages are of those energies' mean size.", "series": ["Thermal ALD on Rh(100) with Si2H6, in which the metal's precursor changes", "Thermal ALD on Rh(100) from Rh(acac)(cod), in which the co-reactant changes", "Thermal ALD from Rh(acac)(cod) and Si2H6, in which the film or its face changes"], "conditions": "Rh(acac)(cod) at 10 Pa for 2 s, then Si2H6 at 100 Pa for 10 s, each followed by 5 s in vacuum.", "method": {"slab": "The slab was cut from the crystal at rev-vdW-DF2's lattice (a = 3.811 Å), and is 7.6 Å thick, with its lowest 60% of atoms held. In rev-vdW-DF2 its surface energy is 14% above that of the lowest face that was tried, (111).", "dft": "Plane-wave PAW DFT in our DFT code. Each adsorbed fragment and each step was calculated alone on a slab about 11 to 14 Å wide. Learned potentials proposed poses and paths, and rev-vdW-DF2 gave the structures and the adsorbates' harmonic vibrations. r²SCAN+rVV10, optB88-vdW and RPBE are single points on those. optB88-vdW is close kin to rev-vdW-DF2, so their agreement shows little. RPBE has no dispersion, and can leave a molecule unbound on those structures, which acts as a false barrier to its landing, so its kinetics means little for bulky precursors.", "network": "The steps were listed by rule: the loss of each ligand, the scissions of small fragments, chosen transfers of H and of ligands, and the ways to volatile products. A step outside that list may be faster. A metal complex or silane that any of our cycles doses is taken only in the pose in which it lands, even where a step makes it on the face. Some have a form that is lower by 0.2 to about 2 eV, so such a step can be far too slow. A larger ligand breaks down only by the one or two routes that a rough search with the learned potential PET-MAD found easiest, and takes H in one order. That choice matters: for one Ru precursor, adding other cycles' carbon fragments cut the growth 7 to 600 times, and the precursor's own deposition thousands of times.", "rates": "Harmonic transition-state theory, on the adsorbates' own modes less a saddle's lowest, with those under 50 cm⁻¹ raised to that, and ideal gases with their full entropy. There's no tunnelling, and equivalent paths count once. Diffusion and a molecule's landing in its adsorbed state are assumed to have no barrier. An atom joins or leaves a solid, with no barrier, as a bare adatom. On a flat face a lone one usually lies well above the solid, so the last ligand may leave more easily at a real step or island. A metal atom can also do so with one of the face's O, as at a kink, and in a further run with one halogen. Either can give etching, which may or may not be real. Where DFT's layers of a compound film's own elements, or of Al or Zn, gather into islands, atoms also pass straight between those and the solids, which can speed etching as well as growth, though a step's values are a lone adatom's. Other atoms first have to leave theirs.", "simulation": "Our own mean-field rate equations, with 15 sites a nm² and nothing fitted to measurements, ran from the clean face for up to 100 cycles. Residues can go on building up for thousands, so even a growth that isn't marked as still changing may later fall, or stop. By-products never return, one with a metal, Si or B but no C or H leaves no faster than its vapour pressure in that functional allows (where it isn't also a reactant, and the calculated solids and 100 Pa of O2 can make it up; RPBE's is often many powers of ten above the others', and can give false etching), and the face keeps its structure. In a cycle, residues stay on top and block the face, and a solid that their chemical potentials favour is only noted. The precursor was also run by itself, on the steps that all its cycles on this face share, and once more with its metal's carbides, nitrides, oxides and phosphides free to grow and one atomic layer of the film within reach. Any carbon of its own can also become graphite, with no barrier, in a third such run, and in no other. In those three its own O, and its N except on a nitride, are crowded as its other fragments are. No other solid has a surface of its own, so the model can miss the growth of an oxide that ends a real window. The cycles ended sooner only where they repeated exactly, or were very slow to integrate. Any others are marked as still changing if their deposit varied by over 5% plus 0.005 atoms a nm² in the last 30, unless they swing. A swing's mean can depend on the time steps. Si or B that nothing takes up stays adsorbed, so its dose limits itself by assumption. Bare foreign adatoms that are under 1e-20 a site name no solid, unless the face also holds islands of them, or bare carbon chains.", "crowding": "A fragment's binding weakens as in DFT's layers of it, or of one with the same two or more atoms other than H, and steeply beyond the densest, which a small cell can make too sharp for a large ligand. Any other, and NH3, is raised by the layer's spreading pressure times its van der Waals footprint, and if it's volatile by at most its binding. Any attraction in DFT's layers is left out, unless single atoms gather into islands. A gas with a calculated vapour pressure counts as volatile above 1e-4 Pa, a sharp switch that can itself start or stop the growth. Only this cycle's own layers lend their curves, so another cycle on this face may crowd the same fragment differently. A molecule that may lie on top of the layer takes almost no room, so one that evaporates slowly can pile up past a layer. A metal complex's saddle is raised as its reactants are, and any other by the mean of its two sides. There are no hydrogen bonds between unlike species, so NH3 and H2O are hindered too much. In 5678 of our rev-vdW-DF2 calculations of a fragment or a saddle in a layer of another, made after this rule was chosen, the mean rise was 0.52 eV, and 0.80 eV by this rule, whose mean error was 0.50 eV (77% of the rises' mean size). 40% of those layers were of O, CO, Cl or F, and 75% on pure metals. A full layer can jam, since a step's products need their whole size in it, which can give a false lack of growth. Growth can be very sensitive to those sizes: making one residue 7% smaller cut one cycle's a hundredfold, and giving fragments that differ only in H their own sizes, in place of one, moved some onsets by over 200 K, in several functionals alike. The model also assumes that H crowds only H, that bare metal atoms crowd only each other, that a co-reactant's own O, N, halogen, Si, B, Al or Zn species crowd only each other (but for O beside a halide or oxide precursor), and that all the rest crowd each other. In DFT's layers those groups do crowd each other. The assumption stands in for a real layer's defects and for reactions on top of it, so the groups' amounts can add up to more than a real face holds. One further run has a single group. Where a layer was calculated in two cells, and its lone fragment binds more strongly in the wider one than in the narrower, that gain is left out, as is any smaller repulsion."}, "checks_against_measurements": ["This model missed our pass mark against published processes (70% of each outcome right, and temperatures within 50 K, better than guessing their median and 75% in order). So did an earlier version, whose cases guided its changes. It ran at its own doses, on flat faces, and is fitted to no case, but wasn't built blind to any. Growth counted, self-limited or not, at any temperature that the paper tried, unless one foreign solid stayed favoured. The figures are rev-vdW-DF2's. Its new cases are too few for a pass. Of 6 processes that grew the metal, it grew it in 3, but all of those are just old cases with one more dose. In 6 that grew an oxide or a nitride, it grew no metal, but nothing else either. For 7 precursors, its temperatures of decomposition were a mean 219 K from the published ones (42% of the absolute temperature; +162 K with its sign), or 120 K (23%; +40 K) if their carbon can become graphite, against 85 K for guessing their median. Many of the published ones are only upper bounds, and one is disputed. On the old cases, which are no test of the changes, it grew the metal in 19 of the 24 that did (RPBE in 4, and rev-vdW-DF2 in 2 if every adsorbate crowds every other), and wrongly in 3 of the 11 that didn't. It was off by 78 K (16%; +58 K) in 18 lowest reported temperatures of growth, against 47 K for guessing, and by 267 K (50%; +255 K) in 8 of decomposition, or 126 K (24%; +37 K) with graphite, against 86 K. Temperatures outside 50 to 650 °C count as those ends, and without graphite 9 of the 15 precursors didn't decompose below 650 °C. Most of the processes that grew the metal burn the ligands of Ru, Rh or Ir, and none confirms the model's growth from a chloride, or of a silicide or an aluminide.", "The model also missed our pass mark on published processes for Co, Cu, Ni, Pt, W and four nitrides, with no silicide or aluminide among them. They were listed beforehand, but the model was then changed after runs on closely related cycles, and a few weren't calculated. In rev-vdW-DF2 it grew the metal in 13 of 15 that did (7 if every adsorbate crowds every other, and 4 in RPBE), though two of those were only a Cu precursor's own decomposition. The count stayed at 13 until more of nitrogen's steps were added, which made it 14, but that came after these results had been seen, so the gain is no test. It grew the metal in just 2 of 12 more that had been set aside as poorer tests. It grew a conducting nitride in 2 of 10 that did, and only from 450 °C. Of 28 that gave an oxide, another nitride or nothing, it wrongly grew the conductor in 11 (4 with that crowding), and nothing in 14. With O₂ or O₃ as the only co-reactant, all 12 processes of Co, Cu, Ni and W really gave oxides, but it gave the metal in 7. It was off by a mean 122 K (23% of the absolute temperature; +89 K with its sign) in 11 lowest reported temperatures of growth, most of all on the nitrides, against 79 K for guessing their median. In 11 temperatures of decomposition, many only bounds and none on Cu or Ni, it was off by 264 K (51%; +264 K), or 135 K (26%; +84 K) with graphite, against 66 K. Those figures count as 650 °C the 2 that didn't grow below that, and the 7 that didn't decompose (1 with graphite).", "Against the tabulated enthalpies of 26 whole reactions of 12 precursors (halides, carbonyls and RuO₄), for each molecule of precursor, the mean absolute error was 1.57 eV (47% of the mean size) in rev-vdW-DF2, 1.59 (47%) in r²SCAN+rVV10, 1.94 (57%) in optB88-vdW and 1.76 (52%) in RPBE. Every one was too far uphill in every method, so the methods' spread doesn't show this error. VASP repeated three of them in all but RPBE, and was a further 0.05 to 0.36 eV uphill (2% to 13% of the error). In rev-vdW-DF2, 93 differences between them of over 0.3 eV (5.1 on average) were 15% off, and 95% had the right sign. So rev-vdW-DF2 missed our pass mark (0.5 eV and 15%). For 3 that burn two precursors' ligands, the mean absolute error was 5.53 eV (8.9% of the mean size) in rev-vdW-DF2, 4.46 (7.1%) in r²SCAN+rVV10, 5.67 (9.1%) in optB88-vdW and 4.88 (7.8%) in RPBE. So rev-vdW-DF2 missed our pass mark (the same).", "Against 15 barriers of small molecules on Ru, Rh, Ir and NiAl, derived from measurements (three are those of functionals that match molecular beams, one of them RPBE), the mean absolute error was 0.41 eV (46% of the mean size) in rev-vdW-DF2, 0.50 (55%) in r²SCAN+rVV10, 0.35 (39%) in optB88-vdW and 0.16 (18%) in RPBE. On average rev-vdW-DF2 put the 7 from the gas 0.56 eV (77%) too low, the 5 splittings on the surface 0.29 eV (31%) too low and the 3 recombinations 0.28 eV (22%) too high. In rev-vdW-DF2, 29 differences between them of over 0.2 eV (0.87 on average) were 58% off, and 86% had the right sign. So rev-vdW-DF2 missed our pass mark (0.2 eV and 25%, with differences under 50% off and 85% right in sign). RPBE met it. Trends between faces are barely tested. No measured case had a halogen, a precursor or a large ligand, or was on Mo or a silicide.", "Against 9 binding energies of H, O and small molecules on Ru, Rh and Ir, derived from measurements, the mean absolute error was 0.33 eV (29% of the mean size) in rev-vdW-DF2, 0.49 (43%) in r²SCAN+rVV10, 0.33 (29%) in optB88-vdW and 0.29 (25%) in RPBE. In rev-vdW-DF2, all of them were too strong. RPBE's error is mostly that of NH₃ and two alkanes, which it binds too weakly or not at all. In rev-vdW-DF2, 7 differences between them of over 0.2 eV (0.61 on average) were 25% off, and 100% had the right sign. So rev-vdW-DF2 missed our pass mark (0.2 eV and 25%, with differences under 50% off and 85% right in sign). Trends between faces are barely tested. No measured case had a halogen, a precursor or a large ligand, or was on Mo or a compound."], "this_network": {"fragments": 116, "steps": {"with a saddle": 138, "with no saddle on their lowest proposed path": 2, "with an estimated top": 5, "dropped, since a fragment of theirs falls apart by itself": 6}, "layers": 14}, "how_steps_are_given": "Each functional's list is the reaction energy and the barrier (electronic, in eV), and log10 of the rate constant per second at 200, 300 and 400 °C. All are for the bare face, and count from reactants that lie apart, so crowding changes them. A rate is the constant times each reactant's coverage, and a landing's is for one site at its dose's pressure. The bonds and the prefactor are rev-vdW-DF2's, and the prefactor goes with the electronic barrier at 300 °C. The lists of fastest steps rank only scissions, chosen transfers and desorption, and not additions or most other reverse steps, which may be faster.", "cycle": {"simulation": "rev-vdW-DF2's at 400 °C", "outcome": "no growth of Rh, with solid RhSi favoured", "route": "A closed route for one unit of film, which doesn't run at any useful rate. It's pieced together from the commonest steps in any of that simulation's cycles, with a preference for taking up a co-reactant and for ordinary by-products. On balance this route takes up no Si2H6.", "net": {"reaction": "Rh(acac)(cod)(g) → Rh(s) + Hacac(g) + 4 C2H2(g) + 3/2 H2(g)", "electronic energy, and free energy at 200, 300 and 400 °C with each gas at 1 bar, in eV": {"rev-vdW-DF2": [9.77, 4.61, 3.7, 2.78], "r²SCAN+rVV10": [10.51, 5.35, 4.43, 3.51], "optB88-vdW": [9.61, 4.45, 3.54, 2.62], "RPBE": [8.59, 3.44, 2.52, 1.6]}, "agreement": "The functionals agree on the sign at 300 °C, where they differ by up to 1.91 eV, or 54% of its mean size.", "by_other_methods": {"about": "Enthalpy at 298 K, partly from measurement. The gases and the solid's free atoms are in each method, in Gaussians, with rev-vdW-DF2's vibrations. The atoms condense by their elements' measured enthalpies of sublimation (CRC Handbook, 2000), and a compound forms from its elements in rev-vdW-DF2. It has no spin–orbit coupling, whose lowering of a heavy atom would put deposition further downhill. No rate or simulation uses it. Against the tabulated enthalpies of 12 reductions of gaseous halides and oxides by H₂, the mean absolute error was 0.46 eV (20% of the mean size) in ωB97M-V, 0.55 (23%) in ωB97M(2) and 0.35 (15%) in CCSD(T). So ωB97M-V missed our pass mark (0.5 eV and 15%). On the 26 reactions by which the slabs' methods were checked, the mean absolute error was 0.72 eV (21% of the mean size) in ωB97M-V, 0.85 (25%) in ωB97M(2) and 0.32 (9.4%) in CCSD(T). On the 3 that burn ligands, the mean absolute error was 1.68 eV (2.7% of the mean size) in ωB97M-V, 1.68 (2.7%) in ωB97M(2) and 0.32 (2.1%) in CCSD(T) (on the 1 that gave a value). No scored case had Rh or Ir.", "enthalpy_at_25_°C_eV": {"CCSD(T)": 8.45, "ωB97M-V": 8.32, "ωB97M(2)": 8.8}}}, "doses": [{"dose": "Rh(acac)(cod)", "sum": "Rh(acac)(cod)(g) → Rh(s) + Hacac(g) + 4 C2H2(g) + 3/2 H2(g)", "steps": [{"step": "Rh(acac)(cod)(g) → Rh(acac)(cod)*", "rev-vdW-DF2": [-3.26, 0.0, 3.7, 3.6, 3.6], "r²SCAN+rVV10": [-4.0, 0.0, 3.7, 3.6, 3.6], "optB88-vdW": [-3.23, 0.0, 3.7, 3.6, 3.6], "RPBE": [0.02, 0.02, -2.8, -2.8, -2.7]}, {"step": "Rh(cod)* → Rh(cyclo[CCH2CH2CHCHCH2CH2CH])* + H*", "rev-vdW-DF2": [-0.18, 0.39, 10.0, 10.3, 10.5], "r²SCAN+rVV10": [-0.38, 0.24, 11.6, 11.6, 11.7], "optB88-vdW": [0.01, 0.59, 7.9, 8.6, 9.1], "RPBE": [0.41, 0.97, 3.8, 5.2, 6.2], "bonds_at_the_saddle": "C–H 1.44 Å", "log10_prefactor": 13.7}, {"step": "Rh(cyclo[CCH2CH2CHCHCH2CH2CH])* → Rh* + cyclo[CCH2CH2CHCHCH2CH2CH]*", "rev-vdW-DF2": [0.19, 1.6, 3.7, 5.1], "r²SCAN+rVV10": [0.12, 1.14, 1.8, 3.9, 5.3], "optB88-vdW": [0.19, 1.1, 2.3, 4.3, 5.6], "RPBE": [0.47, 1.44, -1.3, 1.3, 3.1], "bonds_at_the_saddle": "Rh–C 2.63 Å", "log10_prefactor": 13.9}, {"step": "cyclo[CCH2CH2CHCHCH2CH2CH]* → cyclo[CCH2CH2CHCHCH2CHCH]* + H*", "rev-vdW-DF2": [-0.59, 0.08, 12.9, 12.9, 12.9], "r²SCAN+rVV10": [-0.67, 0.03, 13.0, 13.1, 13.1], "optB88-vdW": [-0.52, 0.16, 12.0, 12.2, 12.3], "RPBE": [-0.45, 0.19, 11.7, 11.9, 12.0], "bonds_at_the_saddle": "C–H 1.37 Å", "log10_prefactor": 13.6}, {"step": "cyclo[CCH2CH2CHCHCH2CHCH]* → cyclo[CCH2CH2CHCCH2CHCH]* + H*", "rev-vdW-DF2": [-0.23, 0.29, 11.1, 11.5, 11.7], "r²SCAN+rVV10": [-0.29, 0.28, 11.2, 11.5, 11.8], "optB88-vdW": [-0.19, 0.34, 10.6, 11.0, 11.4], "RPBE": [-0.14, 0.37, 10.3, 10.8, 11.2], "bonds_at_the_saddle": "C–H 1.59 Å", "log10_prefactor": 14.0}, {"step": "cyclo[CCH2CH2CHCCH2CHCH]* → cyclo[CCH2CHCHCCH2CHCH]* + H*", "rev-vdW-DF2": [-0.2, 0.37, 10.1, 10.6, 10.9], "r²SCAN+rVV10": [-0.26, 0.35, 10.3, 10.7, 11.0], "optB88-vdW": [-0.15, 0.45, 9.3, 9.9, 10.3], "RPBE": [0.0, 0.55, 8.2, 9.0, 9.5], "bonds_at_the_saddle": "C–H 1.39 Å", "log10_prefactor": 13.8}, {"step": "cyclo[CCH2CHCHCCH2CHCH]* → cyclo[CCH2CHCHCCHCHCH]* + H*", "rev-vdW-DF2": [-0.11, 0.54, 8.7, 9.5, 10.0], "r²SCAN+rVV10": [-0.18, 0.53, 8.9, 9.6, 10.1], "optB88-vdW": [-0.05, 0.62, 7.8, 8.7, 9.4], "RPBE": [-0.03, 0.63, 7.8, 8.7, 9.4], "bonds_at_the_saddle": "C–H 1.57 Å", "log10_prefactor": 14.2}, {"step": "cyclo[CCH2CHCHCCHCHCH]* → cyclo[CCHCHCHCCHCHCH]* + H*", "rev-vdW-DF2": [-0.14, 0.51, 9.0, 9.7, 10.2], "r²SCAN+rVV10": [-0.2, 0.5, 9.1, 9.8, 10.3], "optB88-vdW": [-0.08, 0.59, 8.1, 9.0, 9.6], "RPBE": [-0.05, 0.6, 8.0, 8.9, 9.5], "bonds_at_the_saddle": "C–H 1.55 Å", "log10_prefactor": 14.2}, {"step": "cyclo[CCHCHCHCCHCHCH]* → CHCHCCHCHCHCCH*", "rev-vdW-DF2": [-1.27, 0.71, 6.2, 7.5, 8.4], "r²SCAN+rVV10": [-1.43, 0.74, 5.9, 7.2, 8.1], "optB88-vdW": [-1.28, 0.74, 5.9, 7.2, 8.2], "RPBE": [-1.23, 0.77, 5.6, 7.0, 7.9], "bonds_at_the_saddle": "C–C 1.92 Å", "log10_prefactor": 13.8}, {"step": "CHCHCCHCHCHCCH* → CHCHCCHCHCHCC* + H*", "rev-vdW-DF2": [0.21, 0.85, 5.4, 6.8, 7.8], "r²SCAN+rVV10": [0.11, 0.8, 5.8, 7.1, 8.1], "optB88-vdW": [0.27, 0.91, 4.7, 6.2, 7.3], "RPBE": [0.27, 0.9, 4.8, 6.3, 7.4], "bonds_at_the_saddle": "C–H 1.58 Å", "log10_prefactor": 14.2}, {"step": "CHCHCCHCHCHCC* → CHCCHCHCHCC* + CH*", "rev-vdW-DF2": [-0.53, 1.17, 2.0, 4.1, 5.5], "r²SCAN+rVV10": [-0.61, 1.2, 1.7, 3.8, 5.3], "optB88-vdW": [-0.42, 1.3, 0.6, 2.9, 4.5], "RPBE": [-0.49, 1.23, 1.3, 3.5, 5.0], "bonds_at_the_saddle": "C–C 1.65 Å", "log10_prefactor": 14.3}, {"step": "CHCCHCHCHCC* → CCCHCHCHCC* + H*", "rev-vdW-DF2": [0.28, 0.92, 4.7, 6.2, 7.3], "r²SCAN+rVV10": [0.18, 0.88, 5.1, 6.5, 7.6], "optB88-vdW": [0.33, 0.98, 4.1, 5.7, 6.8], "RPBE": [0.34, 0.98, 4.1, 5.7, 6.9], "bonds_at_the_saddle": "C–H 1.58 Å", "log10_prefactor": 14.3}, {"step": "CCCHCHCHCC* → CCHCHCHCC* + C*", "rev-vdW-DF2": [-0.51, 1.48, -1.5, 1.2, 3.1], "r²SCAN+rVV10": [-0.55, 1.61, -2.9, 0.0, 2.1], "optB88-vdW": [-0.46, 1.43, -1.0, 1.6, 3.5], "RPBE": [-0.69, 1.08, 2.7, 4.7, 6.1], "bonds_at_the_saddle": "C–C 1.91 Å", "log10_prefactor": 14.2}, {"step": "CCHCHCHCC* → CCCHCHCC* + H*", "rev-vdW-DF2": [-0.16, 0.51, 8.7, 9.4, 9.9], "r²SCAN+rVV10": [-0.34, 0.38, 10.0, 10.5, 10.9], "optB88-vdW": [-0.03, 0.66, 7.1, 8.1, 8.8], "RPBE": [0.14, 0.81, 5.5, 6.7, 7.6], "bonds_at_the_saddle": "C–H 1.55 Å", "log10_prefactor": 13.9}, {"step": "CCCHCHCC* → CCHCHCC* + C*", "rev-vdW-DF2": [-0.12, 1.32, 0.1, 2.5, 4.2], "r²SCAN+rVV10": [-0.11, 1.41, -0.8, 1.7, 3.5], "optB88-vdW": [-0.09, 1.33, 0.0, 2.4, 4.1], "RPBE": [-0.21, 1.23, 1.1, 3.3, 4.9], "bonds_at_the_saddle": "C–C 1.92 Å", "log10_prefactor": 14.1}, {"step": "CCHCHCC* → CCHCHC* + C*", "rev-vdW-DF2": [-1.08, 0.86, 3.5, 5.0, 6.1], "r²SCAN+rVV10": [-1.31, 0.79, 4.2, 5.6, 6.6], "optB88-vdW": [-0.9, 0.99, 2.1, 3.8, 5.1], "RPBE": [-0.89, 0.99, 2.1, 3.9, 5.1], "bonds_at_the_saddle": "C–C 1.81 Å", "log10_prefactor": 12.5}, {"step": "CCHCHC* → CHCHC* + C*", "rev-vdW-DF2": [0.09, 1.32, -0.6, 1.8, 3.5], "r²SCAN+rVV10": [-0.02, 1.3, -0.4, 1.9, 3.6], "optB88-vdW": [0.11, 1.35, -0.9, 1.6, 3.3], "RPBE": [0.13, 1.38, -1.2, 1.3, 3.0], "bonds_at_the_saddle": "C–C 1.78 Å", "log10_prefactor": 13.4}, {"step": "CHCHC* → C2H2* + C*", "rev-vdW-DF2": [-1.18, 0.28, 10.6, 11.0, 11.3], "r²SCAN+rVV10": [-1.29, 0.26, 10.9, 11.2, 11.5], "optB88-vdW": [-1.09, 0.41, 9.1, 9.8, 10.3], "RPBE": [-1.07, 0.4, 9.3, 10.0, 10.4], "bonds_at_the_saddle": "C–C 1.74 Å", "log10_prefactor": 13.5}, {"step": "CH* → C* + H*", "rev-vdW-DF2": [-0.2, 0.64, 7.6, 8.6, 9.3], "r²SCAN+rVV10": [-0.31, 0.61, 8.0, 9.0, 9.6], "optB88-vdW": [-0.14, 0.74, 6.7, 7.8, 8.7], "RPBE": [-0.11, 0.73, 6.7, 7.9, 8.7], "bonds_at_the_saddle": "C–H 1.39 Å", "log10_prefactor": 14.3}, {"step": "Rh(acac)(cod)* + H* → Rh(cod)* + Hacac*", "note": "Its top is the highest of several saddles.", "rev-vdW-DF2": [-0.32, 0.88, 4.2, 5.8, 6.9], "r²SCAN+rVV10": [-0.14, 1.02, 2.7, 4.6, 5.9], "optB88-vdW": [-0.33, 0.9, 4.0, 5.6, 6.8], "RPBE": [-0.85, 0.9, 4.0, 5.7, 6.8], "bonds_at_the_saddle": "Rh–O 2.34 Å, O–H 1.34 Å", "log10_prefactor": 13.6}, {"step": "Hacac* → Hacac(g)", "rev-vdW-DF2": [2.13, 2.13, -3.0, 1.0, 3.7], "r²SCAN+rVV10": [2.62, 2.62, -8.2, -3.4, 0.0], "optB88-vdW": [2.11, 2.11, -2.8, 1.1, 3.8], "RPBE": [0.25, 0.25, 13.0, 13.1, 13.1], "log10_prefactor": 19.7}, {"step": "2 C* → C2*", "times": "3", "rev-vdW-DF2": [1.88, 2.67, -15.5, -10.6, -7.1], "r²SCAN+rVV10": [2.01, 2.8, -16.9, -11.7, -8.0], "optB88-vdW": [1.68, 2.59, -14.7, -9.9, -6.5], "RPBE": [1.75, 2.6, -14.7, -9.9, -6.5], "bonds_at_the_saddle": "C–C 1.80 Å", "log10_prefactor": 12.9}, {"step": "C2* + H* → CHC*", "times": "3", "rev-vdW-DF2": [-0.84, 0.66, 5.7, 6.9, 7.8], "r²SCAN+rVV10": [-0.73, 0.76, 4.6, 6.1, 7.1], "optB88-vdW": [-0.82, 0.67, 5.6, 6.8, 7.7], "RPBE": [-0.9, 0.65, 5.8, 7.0, 7.8], "bonds_at_the_saddle": "C–H 1.63 Å", "log10_prefactor": 12.7}, {"step": "CHC* + H* → C2H2*", "times": "3", "rev-vdW-DF2": [-0.09, 0.69, 5.5, 6.8, 7.7], "r²SCAN+rVV10": [0.01, 0.76, 4.8, 6.2, 7.2], "optB88-vdW": [-0.17, 0.69, 5.4, 6.7, 7.7], "RPBE": [-0.16, 0.68, 5.6, 6.9, 7.8], "bonds_at_the_saddle": "C–H 1.54 Å", "log10_prefactor": 12.8}, {"step": "C2H2* → C2H2(g)", "times": "4", "rev-vdW-DF2": [3.34, 3.34, -18.3, -12.1, -7.8], "r²SCAN+rVV10": [3.66, 3.66, -21.6, -14.9, -10.2], "optB88-vdW": [3.2, 3.2, -16.8, -10.9, -6.8], "RPBE": [2.56, 2.56, -9.9, -5.3, -2.0], "log10_prefactor": 17.2}, {"step": "2 H* → H2*, with no saddle by assumption", "times": "3/2", "note": "Many starts of H2* fell apart as they relaxed on the learned potential PET-MAD, so the simulation lets it split and rejoin with no saddle, beside any path that has one. DFT didn't test that.", "reaction_energy_eV": {"rev-vdW-DF2": 0.99, "r²SCAN+rVV10": 1.2, "optB88-vdW": 0.89, "RPBE": 0.8}}, {"step": "H2* → H2(g)", "times": "3/2", "rev-vdW-DF2": [0.05, 0.05, 11.3, 11.2, 11.2], "r²SCAN+rVV10": [0.08, 0.08, 11.0, 11.0, 11.0], "optB88-vdW": [0.07, 0.07, 11.1, 11.1, 11.1], "RPBE": [-0.05, 0.0, 12.4, 12.1, 11.9], "log10_prefactor": 11.7}, {"step": "Rh* → Rh(s)", "reaction_energy_eV": {"rev-vdW-DF2": -0.83, "r²SCAN+rVV10": -0.84, "optB88-vdW": -0.76, "RPBE": -0.67}}]}]}, "competing_reactions": {"fastest_steps_of_each_reactant_and_ligand": {"Rh(acac)(cod)*": [{"step": "Rh(acac)(cod)* → Rh(cyclo[CCH2CH2CHCHCH2CH2CH])(acac)* + H*", "rev-vdW-DF2": [-0.65, 0.1, 12.7, 12.8, 12.8], "r²SCAN+rVV10": [-0.77, 0.08, 13.0, 12.9, 12.9], "optB88-vdW": [-0.56, 0.17, 12.0, 12.2, 12.3], "RPBE": [-0.36, 0.21, 11.6, 11.8, 11.9], "bonds_at_the_saddle": "C–H 1.44 Å", "log10_prefactor": 13.6}, {"step": "Rh(acac)(cod)* → Rh(cyclo[CH2CH2CHCHCH2CHCHCH])(acac)* + H*", "rev-vdW-DF2": [-0.25, 0.5, 8.8, 9.5, 10.0], "r²SCAN+rVV10": [-0.38, 0.47, 9.1, 9.7, 10.2], "optB88-vdW": [-0.12, 0.6, 7.7, 8.6, 9.2], "RPBE": [0.14, 0.79, 5.8, 7.0, 7.9], "bonds_at_the_saddle": "C–H 1.50 Å", "log10_prefactor": 13.9}, {"step": "Rh(acac)(cod)* → Rh(CH3C(O)CHC(CH2)O)(cod)* + H*", "rev-vdW-DF2": [-0.3, 0.57, 8.0, 8.7, 9.3], "r²SCAN+rVV10": [-0.35, 0.49, 8.8, 9.4, 9.9], "optB88-vdW": [-0.28, 0.64, 7.2, 8.1, 8.7], "RPBE": [-0.33, 0.88, 4.7, 6.0, 7.0], "bonds_at_the_saddle": "C–H 1.48 Å", "log10_prefactor": 13.7}, {"step": "Rh(acac)(cod)* → Rh(acac)(cod)(g)", "rev-vdW-DF2": [3.26, 3.26, -15.6, -9.4, -5.1], "r²SCAN+rVV10": [4.0, 4.0, -23.5, -15.9, -10.7], "optB88-vdW": [3.23, 3.23, -15.3, -9.2, -4.9], "RPBE": [-0.02, 0.0, 13.0, 13.1, 13.1], "log10_prefactor": 19.3}], "acac*": [{"step": "acac* → CH3C(O)CHC(CH2)O* + H*", "rev-vdW-DF2": [-0.43, 0.29, 10.1, 10.4, 10.6], "r²SCAN+rVV10": [-0.61, 0.18, 11.2, 11.3, 11.4], "optB88-vdW": [-0.36, 0.39, 9.0, 9.5, 9.8], "RPBE": [-0.03, 0.65, 6.2, 7.2, 7.9], "bonds_at_the_saddle": "C–H 1.43 Å", "log10_prefactor": 12.9}], "cod*": [{"step": "cod* → cyclo[CH2CH2CHCHCH2CHCHCH]* + H*", "rev-vdW-DF2": [-0.54, 0.13, 12.2, 12.3, 12.3], "r²SCAN+rVV10": [-0.64, 0.08, 12.7, 12.7, 12.7], "optB88-vdW": [-0.49, 0.21, 11.4, 11.6, 11.8], "RPBE": [-0.41, 0.23, 11.1, 11.4, 11.6], "bonds_at_the_saddle": "C–H 1.36 Å", "log10_prefactor": 13.4}, {"step": "cod* → cyclo[CCH2CH2CHCHCH2CH2CH]* + H*", "rev-vdW-DF2": [-0.37, 0.37, 10.5, 10.9, 11.1], "r²SCAN+rVV10": [-0.52, 0.25, 11.7, 11.9, 12.0], "optB88-vdW": [-0.24, 0.53, 8.7, 9.4, 9.9], "RPBE": [-0.18, 0.58, 8.2, 9.0, 9.5], "bonds_at_the_saddle": "C–H 1.48 Å", "log10_prefactor": 14.1}, {"step": "cod* → cod(g)", "rev-vdW-DF2": [2.36, 2.36, -7.3, -2.9, 0.2], "r²SCAN+rVV10": [2.82, 2.82, -12.2, -6.9, -3.2], "optB88-vdW": [2.28, 2.28, -6.4, -2.1, 0.9], "RPBE": [0.3, 0.3, 13.0, 13.1, 13.1], "log10_prefactor": 17.9}]}, "the_precursor_alone": {"about": "One dose and purge of the precursor on the clean face at 400 °C, in rev-vdW-DF2's simulation.", "gases_given_off_less_taken_up_per_nm2": {"H2(g)": 8.9, "CO(g)": 2.0, "Rh(acac)(cod)(g)": -1.0}, "left_on_each_nm2": {"C*": 6.4, "CCCHCHCC*": 0.74, "CCHCHCC*": 0.068}, "one_of_its_routes": "Rh(acac)(cod)(g) → Rh(s) + CCCHCHCC* + 2 CO(g) + 17/2 H2(g) + 5 C*", "steps": [{"step": "Rh(acac)(cod)(g) → Rh(acac)(cod)*", "values": "as above"}, {"step": "Rh(acac)(cod)* → Rh(cod)* + acac*", "rev-vdW-DF2": [-0.29, 0.53, 7.5, 8.6, 9.3], "r²SCAN+rVV10": [-0.17, 0.67, 6.0, 7.3, 8.2], "optB88-vdW": [-0.32, 0.43, 8.6, 9.5, 10.1], "RPBE": [-0.85, 0.0, 13.0, 13.1, 13.1], "bonds_at_the_saddle": "Rh–O 3.32 Å", "log10_prefactor": 13.2}, {"step": "Rh(cod)* → Rh(cyclo[CCH2CH2CHCHCH2CH2CH])* + H*", "values": "as above"}, {"step": "Rh(cyclo[CCH2CH2CHCHCH2CH2CH])* → Rh* + cyclo[CCH2CH2CHCHCH2CH2CH]*", "values": "as above"}, {"step": "cyclo[CCH2CH2CHCHCH2CH2CH]* → cyclo[CCH2CH2CHCHCH2CHCH]* + H*", "values": "as above"}, {"step": "cyclo[CCH2CH2CHCHCH2CHCH]* → cyclo[CCH2CH2CHCCH2CHCH]* + H*", "values": "as above"}, {"step": "cyclo[CCH2CH2CHCCH2CHCH]* → cyclo[CCH2CHCHCCH2CHCH]* + H*", "values": "as above"}, {"step": "cyclo[CCH2CHCHCCH2CHCH]* → cyclo[CCH2CHCHCCHCHCH]* + H*", "values": "as above"}, {"step": "cyclo[CCH2CHCHCCHCHCH]* → cyclo[CCHCHCHCCHCHCH]* + H*", "values": "as above"}, {"step": "cyclo[CCHCHCHCCHCHCH]* → CHCHCCHCHCHCCH*", "values": "as above"}, {"step": "acac* → CH3C(O)CHC(CH2)O* + H*", "values": "as above"}, {"step": "CH3C(O)CHC(CH2)O* → CH2C(O)CHC(CH2)O* + H*", "rev-vdW-DF2": [-0.44, 0.26, 11.3, 11.6, 11.8], "r²SCAN+rVV10": [-0.57, 0.2, 12.0, 12.2, 12.3], "optB88-vdW": [-0.39, 0.34, 10.5, 10.9, 11.2], "RPBE": [-0.29, 0.38, 10.1, 10.6, 10.9], "bonds_at_the_saddle": "C–H 1.41 Å", "log10_prefactor": 13.9}, {"step": "CH2C(O)CHC(CH2)O* → CH2C(O)CHC(CH)O* + H*", "rev-vdW-DF2": [0.24, 0.77, 6.3, 7.6, 8.4], "r²SCAN+rVV10": [0.24, 0.81, 6.0, 7.2, 8.1], "optB88-vdW": [0.32, 0.86, 5.4, 6.8, 7.8], "RPBE": [0.25, 0.78, 6.3, 7.5, 8.4], "bonds_at_the_saddle": "C–H 1.61 Å", "log10_prefactor": 14.3}, {"step": "CHCHCCHCHCHCCH* → CHCHCCHCHCHCC* + H*", "values": "as above"}, {"step": "CH2C(O)CHC(CH)O* → CH2C(O)CHC(C)O* + H*", "rev-vdW-DF2": [-0.04, 0.64, 8.2, 9.2, 9.9], "r²SCAN+rVV10": [-0.04, 0.69, 7.6, 8.7, 9.5], "optB88-vdW": [0.03, 0.71, 7.4, 8.6, 9.4], "RPBE": [-0.2, 0.48, 9.8, 10.6, 11.1], "bonds_at_the_saddle": "C–H 1.42 Å", "log10_prefactor": 14.8}, {"step": "CHCHCCHCHCHCC* → CHCCHCHCHCC* + CH*", "values": "as above"}, {"step": "CH2C(O)CHC(C)O* → CH2C(O)CHCO* + C*", "rev-vdW-DF2": [-1.03, 0.89, 4.2, 5.8, 6.9], "r²SCAN+rVV10": [-1.3, 0.89, 4.2, 5.8, 6.9], "optB88-vdW": [-0.93, 0.95, 3.6, 5.3, 6.5], "RPBE": [-0.67, 1.0, 3.0, 4.8, 6.1], "bonds_at_the_saddle": "C–C 1.82 Å", "log10_prefactor": 13.6}, {"step": "CHCCHCHCHCC* → CCCHCHCHCC* + H*", "values": "as above"}, {"step": "CCCHCHCHCC* → CCHCHCHCC* + C*", "values": "as above"}, {"step": "CH2C(O)CHCO* → CHC(O)CHCO* + H*", "rev-vdW-DF2": [0.38, 0.96, 4.5, 6.1, 7.2], "r²SCAN+rVV10": [0.39, 1.02, 3.9, 5.6, 6.7], "optB88-vdW": [0.45, 1.05, 3.6, 5.3, 6.5], "RPBE": [0.35, 0.94, 4.8, 6.3, 7.3], "bonds_at_the_saddle": "C–H 1.59 Å", "log10_prefactor": 14.5}, {"step": "CHC(O)CHCO* → CC(O)CHCO* + H*", "rev-vdW-DF2": [0.04, 0.68, 7.7, 8.8, 9.6], "r²SCAN+rVV10": [0.02, 0.72, 7.3, 8.5, 9.3], "optB88-vdW": [0.1, 0.74, 7.0, 8.3, 9.1], "RPBE": [-0.12, 0.53, 9.3, 10.1, 10.7], "bonds_at_the_saddle": "C–H 1.46 Å", "log10_prefactor": 14.8}, {"step": "CC(O)CHCO* → OCCHCO* + C*", "rev-vdW-DF2": [-0.56, 0.8, 5.5, 7.0, 8.0], "r²SCAN+rVV10": [-0.67, 0.82, 5.3, 6.8, 7.9], "optB88-vdW": [-0.52, 0.84, 5.2, 6.7, 7.8], "RPBE": [-0.46, 0.9, 4.5, 6.1, 7.3], "bonds_at_the_saddle": "C–C 2.14 Å", "log10_prefactor": 14.0}, {"step": "CCHCHCHCC* → CCCHCHCC* + H*", "values": "as above"}, {"step": "OCCHCO* → CHCO* + CO*", "rev-vdW-DF2": [-0.97, 0.23, 11.4, 11.8, 12.1], "r²SCAN+rVV10": [-0.96, 0.31, 10.6, 11.2, 11.5], "optB88-vdW": [-0.96, 0.26, 11.1, 11.6, 11.9], "RPBE": [-1.18, 0.07, 13.0, 13.1, 13.1], "bonds_at_the_saddle": "C–C 1.78 Å", "log10_prefactor": 13.9}, {"step": "CHCO* → CO* + CH*", "rev-vdW-DF2": [-1.21, 0.3, 10.0, 10.5, 10.9], "r²SCAN+rVV10": [-1.34, 0.27, 10.3, 10.7, 11.1], "optB88-vdW": [-1.17, 0.36, 9.4, 10.0, 10.4], "RPBE": [-1.23, 0.3, 10.0, 10.5, 10.8], "bonds_at_the_saddle": "C–C 1.59 Å", "log10_prefactor": 13.1}, {"step": "CO* → CO(g)", "times": "2", "rev-vdW-DF2": [2.12, 2.12, -6.1, -2.3, 0.3], "r²SCAN+rVV10": [2.33, 2.33, -8.4, -4.2, -1.3], "optB88-vdW": [2.06, 2.06, -5.5, -1.8, 0.7], "RPBE": [1.66, 1.66, -1.3, 1.7, 3.7], "log10_prefactor": 16.3}, {"step": "CH* → C* + H*", "times": "2", "values": "as above"}, {"step": "2 H* → H2*, with no saddle by assumption", "times": "17/2", "values": "as above"}, {"step": "H2* → H2(g)", "times": "17/2", "values": "as above"}, {"step": "Rh* → Rh(s)", "values": "as above"}]}, "by_thermodynamics": {"about": "Each reactant's most favourable overall reaction by itself or with the film, whatever its rate, among the calculated solids and this network's gases, by rev-vdW-DF2's free energy at 300 °C.", "Rh(acac)(cod)": {"reaction": "Rh(acac)(cod)(g) → Rh(s) + 29/4 C(s) + CO2(g) + 19/4 CH4(g)", "electronic energy, and free energy at 200, 300 and 400 °C with each gas at 1 bar, in eV": {"rev-vdW-DF2": [-4.42, -7.87, -8.51, -9.13], "r²SCAN+rVV10": [-4.42, -7.87, -8.51, -9.14], "optB88-vdW": [-4.48, -7.93, -8.57, -9.19], "RPBE": [-4.36, -7.81, -8.45, -9.07]}, "agreement": "The functionals agree on the sign at 300 °C, where they differ by up to 0.12 eV, or 1% of its mean size."}, "Si2H6": {"reaction": "4 Rh(s) + Si2H6(g) → 2 Rh2Si(s) + 3 H2(g)", "electronic energy, and free energy at 200, 300 and 400 °C with each gas at 1 bar, in eV": {"rev-vdW-DF2": [-4.72, -5.75, -5.93, -6.13], "r²SCAN+rVV10": [-5.0, -6.02, -6.21, -6.4], "optB88-vdW": [-4.33, -5.35, -5.54, -5.74], "RPBE": [-4.35, -5.38, -5.56, -5.76]}, "agreement": "The functionals agree on the sign at 300 °C, where they differ by up to 0.67 eV, or 12% of its mean size."}}, "decomposition_in_the_gas": {"method": "Single points in Gaussian bases in our DFT code, on PBE0-D3(BJ) structures, for the single steps that a search with the learned potential OrbMol-v2 found likeliest. Saddles have transition-state theory's rates, and bonds that break without one a ceiling, from rejoining at every collision. The rates are for 10 Pa of the vapour in 100 Pa of N2, and are forward ones alone, so less is lost where the products rejoin. Surfaces, chains and routes of several steps aren't counted, and can be far faster. Against 5 measured rates of silanes' and aluminium alkyls' eliminations at high pressure, the rates were off by a mean factor of 18.1 in ωB97M-V, 19.8 in PBE0-D3(BJ) and 86.0 in r²SCAN-D4. As free-energy barriers, in ωB97M-V, 8 differences between them of over 0.2 eV (0.68 on average) were 29% off, and 100% had the right sign. So ωB97M-V missed our pass mark (tenfold, with differences under 50% off and 85% right in sign). No transition metal's rate was checked, nor the slowing at low pressure. These rates aren't in the simulation.", "Rh(acac)(cod)": {"fastest_at_400_°C": "Rh(acac)(cod) → Rh(CH3)(cod) + CH3C(O)CHCO", "doubts": ["A cyclic diene can pass its hydrogens to the metal and on to another ligand, or lose them as H2, in several steps, which the total lacks."], "log10 of a ceiling on the calculated channels' forward rate per second at 200, 300 and 400 °C": {"ωB97M-V": [-12.1, -6.2, -2.0], "PBE0-D3(BJ)": [-12.2, -6.2, -2.1], "r²SCAN-D4": [-12.0, -6.1, -1.9], "ωB97M(2)": [-13.1, -7.0, -2.7], "CCSD(T)": [-12.6, -6.6, -2.4]}}, "Si2H6": {"fastest_at_400_°C": "Si2H6 → SiH4 + SiH2", "doubts": ["Some of these results are doubtful; see the notes after them."], "log10 of the calculated channels' forward rate per second at 200, 300 and 400 °C": {"ωB97M-V": [-7.6, -3.8, -1.2], "PBE0-D3(BJ)": [-9.8, -5.4, -2.5], "r²SCAN-D4": [-9.9, -5.5, -2.6], "ωB97M(2)": [-8.0, -4.1, -1.5], "CCSD(T)": [-8.0, -4.1, -1.5]}, "notes_on_the_results": {"doubts": ["This molecule is one of the check's. At 327 °C and high pressure, ωB97M-V's rate for single molecules is 25 times too fast."]}}}}, "simulated_growth": {"about": "Simulated every 25 °C. Growth is the metal's atoms a nm² in the last cycle, and counts from 0.15. It's unlimited, as in chemical vapour deposition, if it's over 30 or if a dose of the precursor by itself still deposits over a quarter as much after 200 to 1,900 s of it, on the shared steps, which lack any traps or routes that this cycle's add. That deposit may then still be changing, by tenfold or more. What one reactant deposits otherwise is named at about that share, and etching is a net loss of the metal. Such rates assume an endless supply of gas. Self-limited growth needn't be saturated, since the cycle may clear the residues that stop a reactant by itself. A window is where growth is self-limited, the metal's share of the deposit is within 9 at.% of the film's, the precursor doesn't go on depositing with its residues, and no foreign solid is named. One is named only if it's favoured at the end of every dose (in unlimited growth, of the precursor's), among the elements and the incomplete set of compounds, nearly all binary, that were calculated. The face also has to hold over one atom a nm² of each of its foreign elements, even if only in whole ligands, so a solid may be favoured within a window too. Of several, the one that gains most for each of its atoms is named, though another may be more stable. All four functionals put every checked deposition from a halide, a carbonyl or RuO4 too far uphill, by about half of its enthalpy's mean size, so a lack of growth, or etching, may be false even where they agree.", "doubt": "The precursor's carbon has no sink in the model's main runs, so any that stays shuts the face, and limits the growth by assumption. A lack of deposition by the precursor alone, or a window's upper end, is therefore no sign that it's stable. In the other limit, if its carbon can also become graphite with no barrier, which may be too easy, the precursor alone first goes on depositing at 275 °C in rev-vdW-DF2. Only bare C atoms and chains become graphite, so any other fragments can jam the face, and delay that by over 100 K. Near or below the simulated amounts of C*, DFT's layers rebuild the face or react, so their saturation is unsure, and a real face may go on reacting.", "rev-vdW-DF2": {"outcomes": {"50 to 650 °C": "no growth of Rh, with solid RhSi favoured"}, "°C": [100, 150, 200, 250, 300, 350, 400], "Rh in a cycle": [0, 0, 0, 0, 0, 0, 0], "Rh from the precursor alone, with no sink for its carbon": [0, 0, 0, 0, 0, 0, 0], "Rh from the precursor alone, if its residues can form solids, and its carbon graphite, with no barrier": [0, 0.0052, 0, 0.043, 2.4, 7.3, 62], "C left in broken ligands by its first dose": [18, 17, 14, 14, 13, 12, 11], "at_400_°C_where_the_cycles_give_no_growth": {"left_on_each_nm2": {"Si*": 18, "C*": 11}}}, "r²SCAN+rVV10": {"outcomes": {"50 to 650 °C": "no growth of Rh, with solid RhSi favoured"}, "°C": [100, 150, 200, 250, 300, 350, 400], "Rh in a cycle": [0, 0, 0, 0, 0, 0, 0], "Rh from the precursor alone, with no sink for its carbon": [0, 0, 0, 0, 0, 0, 0], "Rh from the precursor alone, if its residues can form solids, and its carbon graphite, with no barrier": [0, 0, 0, 0, 0.099, 2.2, 7.6], "C left in broken ligands by its first dose": [18, 20, 19, 16, 16, 15, 14], "at_400_°C_where_the_cycles_give_no_growth": {"left_on_each_nm2": {"Si*": 18, "C*": 7.9, "CCCHCHCC*": 0.99, "CCHCHCC*": 0.1}}}, "optB88-vdW": {"outcomes": {"50 to 325 °C": "no growth of Rh, with solid RhSi favoured", "350 to 375 °C": "no growth of Rh, with solid SiC favoured", "400 °C": "no growth of Rh, with solid RhSi favoured", "425 to 500 °C": "no growth of Rh, with solid SiC favoured", "525 to 650 °C": "no growth of Rh, with solid RhSi favoured"}, "°C": [100, 150, 200, 250, 300, 350, 400], "Rh in a cycle": [0, 0, 0, 0, 0, 0, 0], "Rh from the precursor alone, with no sink for its carbon": [0, 0, 0, 0, 0, 0, 0], "Rh from the precursor alone, if its residues can form solids, and its carbon graphite, with no barrier": [0.0051, 0.0061, 0, 0, 2.8, 6.3, 43], "C left in broken ligands by its first dose": [19, 21, 16, 16, 16, 15, 15], "at_400_°C_where_the_cycles_give_no_growth": {"left_on_each_nm2": {"Si*": 17, "C*": 7.4, "CCCHCHCC*": 1.0, "CCHCHCC*": 0.2}}}, "RPBE": {"outcomes": {"50 to 650 °C": "no growth of Rh, with solid RhSi favoured"}, "°C": [100, 150, 200, 250, 300, 350, 400], "Rh in a cycle": [0, 0, 0, 0, 0, 0, 0], "Rh from the precursor alone, with no sink for its carbon": [0, 0, 0, 0, 0, 0, 0], "Rh from the precursor alone, if its residues can form solids, and its carbon graphite, with no barrier": [0, 0, 0, 0, 0, 0, 0], "C left in broken ligands by its first dose": [0.38, 0.33, 0.29, 0.26, 0.26, 0.27, 0.28], "at_400_°C_where_the_cycles_give_no_growth": {"left_on_each_nm2": {"Si*": 17, "C*": 3.5}, "most_limiting_step": "The face is still slowly filling with C, of which the doses remove less than they bring."}}, "rev-vdW-DF2, if every adsorbate crowds every other": {"50 to 350 °C": "no growth of Rh, with solid C favoured", "375 to 650 °C": "no growth of Rh, with solid RhSi favoured"}}, "one_simulated_cycle": {"about": "Cycle 100 of rev-vdW-DF2's simulation at 400 °C, on each nm². Only the largest amounts are given.", "doses": [{"dose": "Rh(acac)(cod)", "gases_given_off_less_taken_up": {}, "left_after_its_purge": {"Si*": 18, "C*": 11}}, {"dose": "Si2H6", "gases_given_off_less_taken_up": {}, "left_after_its_purge": {"Si*": 18, "C*": 11}}]}, "simulated_window_up_to_400_°C": {"rev-vdW-DF2": "none", "r²SCAN+rVV10": "none", "optB88-vdW": "none", "RPBE": "none", "agreement": "No functional has one.", "rev-vdW-DF2, if every adsorbate crowds every other": "none"}}